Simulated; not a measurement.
{"formula": "Hf5MoRu4", "space_group": "P4/mmm", "property": "Mössbauer parameters", "of": {"nucleus": "99Ru"}, "method": {"name": "r²SCAN", "program": "dft", "known_error": "In our tests its isomer shifts missed 11 measured ones by 0.06 mm/s on average, of a range of 1.9."}, "notes": ["The parameters are for atoms at rest. Velocities are for the γ ray of 89.4 keV. The coupling is eQVzz, for the excited level's tabulated quadrupole moment Q of +231 mb (Stone, IAEA, INDC(NDS)-0833, 2021). A site's number counts its element's sites in the structure's order.", "The isomer shift is against Ru metal, from the density at the nucleus by a straight line that is fitted to the measured shifts of 11 sites. Four of those are complex ions, which we calculated in salts of our own choice. We haven't compared this nucleus's calculated couplings with measured ones.", "Spin–orbit coupling is left out, which can move the gradients at and beside Hf. In our tests it moved some heavy elements' by next to nothing, and Bi's in Bi₂Se₃ by over half."], "structure": {"cell": {"a": 3.236, "c": 16.343}, "sites": [["Hf", "1a", 0, 0, 0], ["Hf", "2g", 0, 0, 0.1986], ["Hf", "2g", 0, 0, 0.3968], ["Mo", "1d", 0.5, 0.5, 0.5], ["Ru", "2h", 0.5, 0.5, 0.0983], ["Ru", "2h", 0.5, 0.5, 0.2948]], "relaxed_in": "r²SCAN", "starting_structure": "a calculated one from the Alexandria database"}, "values": {"sites": {"Ru1": {"isomer_shift_mm_per_s": -0.1, "quadrupole_coupling_mm_per_s": -0.09, "Vzz_1e21_V_per_m2": -1.1, "asymmetry": 0, "Vzz_axis": "along c"}, "Ru2": {"isomer_shift_mm_per_s": -0.09, "quadrupole_coupling_mm_per_s": -0.15, "Vzz_1e21_V_per_m2": -1.99, "asymmetry": 0, "Vzz_axis": "along c"}}, "mean_isomer_shift_mm_per_s": -0.1}, "ground_state": {"method": "r²SCAN", "program": "dft", "energy_above_hull_meV_per_atom": 28, "magnetic_order": "none"}, "notes_on_the_results": {"notes": ["At Ru1, a coarser mesh of k-points changes the quadrupole coupling by 0.01 mm/s.", "By Löwdin's projections, Ru1's d orbitals hold 7.42 electrons, and dxy + dx²−y² − (dxz + dyz)/2 − dz² is −0.01, with z along the axis of Vzz; Ru2's d orbitals hold 7.42 electrons, and dxy + dx²−y² − (dxz + dyz)/2 − dz² is 0.00, with z along the axis of Vzz. These counts move charge from anions to cations, so they compare only between sites with like neighbours, and to about 0.03 electron. A positive imbalance makes Vzz more positive, but uneven p orbitals, which aren't counted, often outweigh it."]}, "run_times": {"this_property": ["r²SCAN single point with electric field gradients, 2 runs (10 atoms): 26 s (1,176 k-points) and 53 s (2,352 k-points) on 16 vCPUs (Intel Xeon).", "r²SCAN single point (10 atoms, 484 k-points): 54 s on 4 vCPUs (Intel Xeon).", "Together these used 25 vCPU-minutes."]}}